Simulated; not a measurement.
{"formula": "Ca3AlP3", "space_group": "Pnma", "property": "point defect", "of": {"defect": "Li on Ca's site", "site": ["Ca", "4c", 0.2732, 0.25, 0.2902]}, "method": {"name": "HSE06 supercell at one k-point, with the atoms held where r²SCAN left them after a search in PBEsol, and corrected for its size", "program": "VASP 6.6.1, with our DFT code for the band gap and the permittivities, and pydefect 0.10.1 for the correction", "known_error": "Only two deep acceptors' levels were checked, which were 0.06 and 0.13 eV deeper than measured; it binds localised holes less deeply than our study in r²SCAN, by up to 2 eV in the widest gaps."}, "notes": ["This Li has no valence electron left to give once the defect's charge is −1, so at +1 the further holes are on the host's atoms. Only the nearest neighbours are listed, so longer bonds may be left out.", "The remaining notes are on the crystal's structure and ground state.", "The gap in r²SCAN is typically 20 to 30% too narrow, by our tests."], "caution": "Some of these results are doubtful; see the notes after them.", "values": {"host_band_gap_eV": 1.56, "stable_charges": null, "transition_levels": [{"charges": "+1/-1", "above_valence_band_eV": null, "below_conduction_band_eV": null}]}, "structure": {"cell": {"a": 11.985, "b": 4.072, "c": 13.081}, "sites": [["Ca", "4c", 0.0716, 0.25, 0.1043], ["Ca", "4c", 0.2732, 0.25, 0.2902], ["Ca", "4c", 0.3548, 0.25, 0.001], ["Al", "4c", 0.0568, 0.25, 0.7027], ["P", "4c", 0.0414, 0.25, 0.3506], ["P", "4c", 0.0976, 0.25, 0.8822], ["P", "4c", 0.24, 0.25, 0.6271]], "relaxed_in": "r²SCAN", "starting_structure": "a calculated one from the Alexandria database"}, "ground_state": {"method": "r²SCAN", "program": "our DFT code", "energy_above_hull_meV_per_atom": 0, "magnetic_order": "none"}, "notes_on_the_results": {"notes": ["Charges from +1 to −1 were calculated, in a supercell of 84 atoms whose images lie 12.0 Å apart. There, at one mean-value k-point, away from Γ, VASP relaxed eleven defect structures with PBEsol, and then, with r²SCAN, the best at each charge that the defect held. A relaxation stops, often at its first step in the second functional, once it is predicted to gain under 4 meV more in the first or 8 meV in the second, and that gain is counted. One that runs out of steps may have up to 50 meV left. The size correction (after Kumagai and Oba) uses a static permittivity of 15.0 to 16.9 by axis. Of three sites it is on the one that is lowest at a charge of −1, by 0.10 and 0.43 eV in PBEsol. Its other charges were started only there, and on another site its levels may differ.", "VASP then ran HSE06 on four of the defect's structures and on the perfect cell, with the atoms held. Those are the states that were stable in r²SCAN or might become so, and the hybrid hasn't tested any other charge. The valence-band top is the perfect cell's highest level, moved by r²SCAN's step from its k-point to the true top, and the gap of 1.6 eV is HSE06's by our DFT code.", "As the Fermi level rises through the gap, the defect's charge seems to go from +1 to −1. (+1/−1) isn't settled: at a charge of 0, the study in r²SCAN, with self-interaction taken out, traps its hole, and the hybrid binds it less than that study does, and by under 0.6 eV if at all, on a structure from that study. Whatever that state's energy, the charges +1 and −1 cross 0.28 eV above the valence-band top and 1.27 eV below the conduction-band bottom, so the acceptor level is at least that deep. The charge of +1 may not be stable at all, since the state at a charge of 0 may lie lower.", "Counting from the valence-band top, the study from r²SCAN's energies, in the same gap, has (+1/0) unsettled at 0.09 eV; (0/−1) at 0.36 eV. That study's energy at a charge of 0 isn't plain r²SCAN's, whose self-interaction tends to spread a carrier. The trapped hole's energy is taken from its orbital, as calculated in the same structure without that carrier.", "At a charge of −1, it has 5 P at 2.72 to 3.05 Å, 2 Al at 2.99 to 3.03 Å and 1 Ca at 3.31 Å, where Ca had 5 P at 2.83 to 2.95 Å, 2 Al at 3.10 Å and 1 Ca at 3.43 Å. At a charge of +1, it has 5 P at 2.56 to 2.77 Å, 1 Ca at 2.95 Å and 2 Al at 3.05 Å, where Ca had 5 P at 2.83 to 2.95 Å, 2 Al at 3.10 Å and 1 Ca at 3.43 Å, and lies 0.5 Å off the site, and 2 P atoms have moved 0.9 Å towards the defect's site, and two P have formed a bond of 2.36 Å.", "With self-interaction taken out, the study in r²SCAN traps a hole 0.36 eV from the valence-band top, at a charge of 0. Methods can differ by half an eV or more on such a carrier, even on one structure.", "These further numbers aren't settled. A state at a charge of 0 isn't counted, since a carrier is bound less than in r²SCAN with its self-interaction taken out. If it is counted, then by HSE06's own states, at +1, 0 and −1, the metastable (0/−1) lies 0.21 eV above the valence-band top.", "The remaining notes are on the crystal's structure and ground state.", "Learned potentials relaxed some other structures of this formula and put them higher, and DFT didn't calculate them, so one may still be lower."]}, "run_times": {"this_property": ["Our DFT code, r²SCAN single point (28 atoms, 20 k-points): 18 s on 4 vCPUs (AMD EPYC).", "Our DFT code, HSE06 single point (28 atoms, 24 k-points): 2.5 min on 32 vCPUs (AMD EPYC).", "Our DFT code, r²SCAN single point with band energies (28 atoms, 32 k-points, bands at 4 k-points): 25 s on 4 vCPUs (AMD EPYC).", "Our DFT code, r²SCAN DFPT Γ-point phonons, permittivity and Born charges with their ground state (28 atoms, 40 k-points, further k-points of its own for the field's response): 2.8 min on 16 vCPUs (AMD EPYC).", "pydefect, finite-size charge corrections, 20 runs: 2 to 5 s each on 4 vCPUs, summing to 63 s.", "Its runs, timed or not, include those on the perfect crystal, and the semilocal search for the defect's structures."]}}